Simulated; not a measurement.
{"guest": "O", "face": "Ni(100)", "about": "O on the face and between the atoms under it. That bears on whether it gathers at the face of a growing film of Ni, or is buried in it.", "coverage": "1 O atom in the cell, or 1.8 on each nm²", "method": "Plane-wave PAW DFT in VASP 6.6.1, with its usual datasets at 450 eV. rev-vdW-DF2 made the structures, from the proposals of the learned potential PET-MAD. RPBE, BEEF-vdW and r²SCAN+rVV10 are single points on those, with all lengths scaled to each one's own lattice. The face is an ideal one, in a small cell with no other defect, and energies are electronic unless they say otherwise. The slab is Ni63, 10.4 Å thick with its lowest 18 atoms held, in a cell of 0.55 nm² by 24 Å. Its k-mesh is 3×3 for structures and 5×5 for energies, which are extrapolated from a Gaussian smearing of 0.2 eV, and have a dipole correction. The slab is a ferromagnet in every run, and rev-vdW-DF2's nonlocal term has its form for spin. Against rev-vdW-DF2's, lengths are +1.8% in RPBE, +1.2% in BEEF-vdW, -0.6% in r²SCAN+rVV10. A depth is measured from the surface that a ball of radius 4 Å traces as it rolls over the film's nuclei. An atom is on the face where that is negative, shallow down to 2.15 Å, and deep from there to 4.3 Å.", "search": "PET-MAD relaxed 48 starts of the atom, on the face and under it, and found 6 minima that leave the other atoms on their sites. DFT relaxed the lowest few of each zone, and also started in up to three shallow holes where PET-MAD has no minimum. A zone's state is the lowest that ended there. Any structure in which whole planes of the film had slid was set aside, even if lower, since these values are for the unfaulted film. PET-MAD then tried 8 bands between near minima, and 48 pushes of the atom. A top is the highest saddle that DFT converged on the lowest route that was found between two states, and was followed down on both sides. A route may begin at any site on the face whose depth is less than −0.8 Å, since moves along the face are taken to be easier. A lower state or route may exist, and a hop this near the face needn't have the bulk's barrier.", "known_errors": ["Our check against measurements, mostly quoted ones, had only lone atoms in pure metals, with no halogen and only two on a lattice site. It added the interstitials' zero-point energies. For the deepest H's energy against the enthalpy of solution in the bulk, in 14 cases (H), rev-vdW-DF2 was off by a mean 0.11 eV (24% of their mean size), and by 21% in the changes between them, which met our mark. The first figure is 42% in RPBE, 52% in BEEF-vdW and 23% in r²SCAN+rVV10. For the face's state against the deepest, beside the enthalpy of segregation, in 15 cases (C, S, Si and H), rev-vdW-DF2 was off by a mean 0.29 eV (23% of their mean size), and by 56% in the changes between them, which missed our mark. The first figure is 25% in RPBE, 25% in BEEF-vdW and 30% in r²SCAN+rVV10. Those on a lattice site were off by 0.70 eV (50%) and 0.75 eV (79%), against measurements that we had marked beforehand as weak.", "For the barriers against measured ones, most of which are of diffusion in the bulk and were set beside the inner hop's, in 15 cases (C, H, N and O), rev-vdW-DF2 was off by a mean 0.24 eV (18% of their mean size), and by 34% in the changes between them, which missed our mark. The first figure is 17% in RPBE, 19% in BEEF-vdW and 19% in r²SCAN+rVV10.", "In random samples, the differences between a case's states and tops moved by a mean 0.01 eV (1% of their mean size) and at most 0.10 eV, in 174 cases, with two more k-points each way in rev-vdW-DF2. Lone atoms' formation energies then moved by a mean 0.01 eV (1% of their mean size) and at most 0.14 eV, in 171 cases. The Bader charges' grid wasn't tested.", "Our DFT code, a second code with its own datasets, differed on the energies between states and tops by a mean 0.02 eV (1% of their mean size) and at most 0.14 eV, in 122 cases, and in r²SCAN+rVV10 by a mean 0.02 eV (1% of their mean size) and at most 0.15 eV, in 122 cases. It didn't repeat the formation energies.", "On lattice sites, a larger slab moved those differences in rev-vdW-DF2 by a mean 0.11 eV (13% of their mean size) and at most 0.53 eV, in 18 cases, and the formation energies by a mean 0.09 eV (5% of their mean size) and at most 0.59 eV, in 20 cases.", "Between the atoms, a larger slab moved those differences in rev-vdW-DF2 by a mean 0.08 eV (4% of their mean size) and at most 0.37 eV, in 9 cases, and the formation energies by a mean 0.05 eV (4% of their mean size) and at most 0.20 eV, in 9 cases.", "With three times the starts, on the same potential, 1 of 119 states and 1 of 15 tops were new or over 0.05 eV lower."], "states": {"on the face": {"formation_energy_eV": {"from": "H2O less H2, in the gas", "rev-vdW-DF2": -0.42, "RPBE": 0.03, "BEEF-vdW": -0.17, "r²SCAN+rVV10": -0.62, "range": "0.65 eV, 210% of their mean size", "signs": "too near zero to tell"}, "in_rev-vdW-DF2": {"depth_Å": -1.2, "height_over_the_clean_face's_outermost_atoms_Å": 0.9, "nearest_neighbours_Å": {"Ni": [1.94, 1.94, 1.94, 1.94]}, "bader_charge_e": -0.91, "largest_move_of_a_film_atom_Å": 0.07, "strain_energy_of_the_film_without_its_guests_on_the_structures_mesh_eV": 0.09, "change_of_the_cell's_moment_μB": -0.2, "wavenumbers_cm-1": "331 337 358", "it_and_its_neighbours_Å": "O 0.00 0.00 0.90; Ni 1.24 1.24 0.06; Ni 1.24 -1.24 0.06; Ni -1.24 -1.24 0.06; Ni -1.24 1.24 0.06"}}, "shallow": "No minimum was found that leaves the other atoms on their sites. DFT's starts there ended 2 on the face.", "deep": {"formation_energy_eV": {"from": "H2O less H2, in the gas", "rev-vdW-DF2": 2.58, "RPBE": 3.03, "BEEF-vdW": 2.76, "r²SCAN+rVV10": 2.67, "range": "0.45 eV, 16% of their mean size", "signs": "agree"}, "energy_over_that_on_the_face_eV": {"rev-vdW-DF2": 3.01, "RPBE": 2.99, "BEEF-vdW": 2.94, "r²SCAN+rVV10": 3.3, "range": "0.36 eV, 12% of their mean size", "signs": "agree"}, "in_rev-vdW-DF2": {"depth_Å": 3.11, "height_over_the_clean_face's_outermost_atoms_Å": -3.36, "nearest_neighbours_Å": {"Ni": [1.89, 1.89, 1.89, 1.89, 1.92, 1.92]}, "bader_charge_e": -0.98, "largest_move_of_a_film_atom_Å": 0.25, "strain_energy_of_the_film_without_its_guests_on_the_structures_mesh_eV": 0.81, "change_of_the_cell's_moment_μB": 0.0, "wavenumbers_cm-1": "390 474 477", "it_and_its_neighbours_Å": "O 0.00 0.00 -3.36; Ni -1.33 1.33 -3.39; Ni -1.33 -1.33 -3.39; Ni 1.33 1.33 -3.39; Ni 1.33 -1.33 -3.39; Ni 0.00 0.00 -1.44; Ni 0.00 0.00 -5.28"}}}, "barriers": {"from the face to the deep state": "Unknown, which doesn't show that it's high. The search hadn't ended after 50 DFT calculations."}, "run_times": ["a search with the learned potential PET-MAD, 4 runs (63 to 64 atoms): 15 to 1,314 s each on 16 vCPUs (AMD EPYC, Intel Xeon).", "rev-vdW-DF2 single point on a slab in our DFT code, 3 runs (63 to 64 atoms): 215 to 602 s each on 16 vCPUs (AMD EPYC, Intel Xeon).", "r²SCAN+rVV10 single point on a slab in our DFT code, 3 runs (63 to 64 atoms): 513 to 1,207 s each on 16 vCPUs (AMD EPYC, Intel Xeon)."]}